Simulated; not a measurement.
{"formula": "Ba2BiTaO6", "space_group": "Fm-3m", "property": "relaxed structure and formation energy", "method": {"name": "r²SCAN", "program": "dft", "known_error": "On oxides and halides in our tests, it missed measured formation enthalpies by 0.07 eV per atom and volumes by 1% on average. Its competing phases and elements may have used one too. Put on one zero, their energies agreed within 0.13 meV per atom in nine of ten, but about one magnetic run in fifty ended in another state."}, "notes": ["The values with spin–orbit coupling rest on a further run, with no atom moved. All the others leave it out. In our tests on four compounds of Pb, formation energies lay 0.12 eV per atom below measured enthalpies on average without the coupling, and 0.03 below with it.", "The hull is built from a list of measured and predicted phases of these elements, in the same method. Most of those were relaxed by a learned potential and then loosely by DFT, which in a few left the potential's cell as it was.", "In our tests the cohesive energies of 22 transition metals missed by 0.4 eV per atom on average, and a compound carries its elements' errors in proportion.", "Without spin–orbit coupling, which lowers free atoms of Tl, Pb, Bi and Po, the cohesive energy is too high.", "The formation energy is relative to bcc Ba, rhombohedral Bi, bcc Ta and O₂ molecules.", "A real form can lie above another if it is made at high pressure or temperature. DFT can also misrank two forms, as r²SCAN puts rutile above anatase, and hcp Co above bcc.", "With spin–orbit coupling a gap in r²SCAN is usually too narrow, so it needn't be nearer the real one than the gap without."], "caution": "Some of these results are doubtful; see the notes after them.", "values": {"formation_energy_eV_per_atom": -2.755, "energy_above_hull_meV_per_atom": 25, "cohesive_energy_eV_per_atom": 5.89, "band_gap_eV": 3.0, "gap_is_direct": true, "least_direct_gap_eV": 3.0, "density_g_per_cm3": 7.93, "volume_Å3_per_atom": 15.93, "magnetic_order": "none", "formation_energy_with_spin_orbit_eV_per_atom": -2.701, "band_gap_with_spin_orbit_eV": 2.31, "least_direct_gap_with_spin_orbit_eV": 2.31, "dimensions_of_bonding": 3, "is_polar": false, "nearest_neighbours_Å": {"Ta–O": 1.99, "Bi–O": 2.32, "Ba–O": 3.05}, "neighbours": {"Ba": "12 O at 3.05 Å [BaO₁₂ cuboctahedron]", "Bi": "6 O at 2.32 Å [BiO₆ octahedron]", "Ta": "6 O at 1.99 Å [TaO₆ octahedron]", "O": "1 Ta at 1.99 Å, 1 Bi at 2.32 Å (Ta–O–Bi 180°) and 4 Ba at 3.05 Å"}, "shortest_distances_of_other_pairs_Å": {"Ba–Bi": 3.73, "Ba–Ta": 3.73}, "lowest_mixture_of_other_formulas": [{"formula": "Ba5Ta4O15", "space_group": "P-3m1", "share_of_atoms": 0.6, "formation_energy_eV_per_atom": -3.315, "structure_is_from": "the Materials Project"}, {"formula": "Ba2Bi2O5", "space_group": "P2_1/c", "share_of_atoms": 0.225, "formation_energy_eV_per_atom": -2.091, "structure_is_from": "the Materials Project"}, {"formula": "BaBi2O4", "space_group": "C2/m", "share_of_atoms": 0.175, "formation_energy_eV_per_atom": -1.831, "structure_is_by_analogy": true}], "energy_above_that_mixture_meV_per_atom": 25}, "measured": ["Measured on Ba2TaBiO6 (R-3): band gap 3.2 eV (film, 40 nm, optical absorption)."], "structure": {"cell": {"a": 8.605}, "sites": [["Ba", "8c", 0.25, 0.25, 0.25], ["Bi", "4a", 0, 0, 0], ["Ta", "4b", 0.5, 0.5, 0.5], ["O", "24e", 0.2692, 0, 0]], "relaxed_in": "r²SCAN", "before_relaxation": {"source": "a calculated one from the Materials Project", "space_group": "Fm-3m", "cell": {"a": 8.687}, "sites": [["Ba", "8c", 0.25, 0.25, 0.25], ["Bi", "4a", 0, 0, 0], ["Ta", "4b", 0.5, 0.5, 0.5], ["O", "24e", 0.2692, 0, 0]]}}, "notes_on_the_results": {"notes": ["A learned potential took the relaxation's first steps, and DFT finished it. Its relaxation looked for no distortion of lower symmetry, except any that an order of spins or orbitals brings. A separate calculation of its harmonic phonons, in the same method, gave an imaginary mode. That may mean that the crystal would distort at 0 K. These values are for the structure as given.", "Through its 12 O, Ba shares faces with 6 Ba, 4 Bi and 4 Ta, and corners with 12 Ba. Through its 6 O, Bi shares faces with 8 Ba, and corners with 6 Ta. Through its 6 O, Ta shares faces with 8 Ba, and corners with 6 Bi.", "Another structure of this formula, one from the Materials Project in space group C2/m, lies 15 meV per atom below the crystal. That structure has a formation energy of −2.770 eV per atom and 15.8 Å³ per atom, and is listed with 10 atoms in its primitive cell. On its own mesh of k-points, that structure's gap is 2.8 eV in r²SCAN. The Materials Project or the COD lists a sample in that space group.", "The relaxed crystal is itself among the listed phases, one from the Materials Project, and the Materials Project or the COD lists a sample in its space group.", "No moments survive from a start with parallel spins.", "The band gap is direct, at L.", "Without spin–orbit coupling, a wide gap in r²SCAN of an oxide of Bi is typically within about 10% of the measured edge of absorption."]}, "run_times": {"relaxation_and_ground_state": ["The learned potential PET-MAD, first guess at the structure, which DFT may not use (10 atoms): 15 s on 4 vCPUs (AMD EPYC).", "r²SCAN single point, 3 runs (10 atoms): from 4 s (6×6×6 k-mesh) to 7 s (4×4×4 k-mesh, spin-polarised) on 4 vCPUs (AMD EPYC), summing to 17 s.", "r²SCAN relaxation (10 atoms, 4×4×4 k-mesh, 5 steps): 8 s on 4 vCPUs (AMD EPYC).", "r²SCAN single point with band energies, 3 runs (10 atoms, 4×4×4 k-mesh): from 3 s (bands at 7 k-points) to 7 s (bands at 12 k-points) on 4 vCPUs (AMD EPYC), summing to 15 s.", "r²SCAN+SOC single point with band energies (10 atoms, 4×4×4 k-mesh, bands at 7 k-points): 11 s on 4 vCPUs (AMD EPYC).", "r²SCAN+SOC single point with band energies (10 atoms, 4×4×4 k-mesh, with a search for the band edges over many further k-points): 5 s on 16 vCPUs (AMD EPYC).", "Together these used 5.7 vCPU-minutes."]}}